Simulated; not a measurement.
{"formula": "Zr6ZnBi", "space_group": "Pm-3", "property": "Bader charges", "method": {"name": "r²SCAN, with Bader's analysis of the density", "program": "our DFT code", "known_error": "In our tests on over 100 crystals, our DFT code's and VASP's mean charges of an element differed by 0.01 e in the median, and by about 0.3 e at most, in perchlorates, where our DFT code's match a calculation with all the electrons."}, "notes": ["A Bader charge is not an oxidation state: in a salt it's usually smaller, and in an alloy it also counts how the atoms share the space.", "Our own script averages the atoms' charges, and gives any maximum of the density on a bond between two like atoms of a non-metal or metalloid to those atoms.", "Electrons between the atoms, as in an electride, count as an atom's unless the density has a maximum there.", "The values leave out spin–orbit coupling."], "caution": "The crystal's structure or ground state is in some doubt; see the notes after the results.", "values": {"mean_charges_e": {"Zr": 0.49, "Zn": -1.37, "Bi": -1.55}, "mean_basin_volumes_Å3": {"Zr": 20.2, "Zn": 23.7, "Bi": 30.9}}, "structure": {"cell": {"a": 5.603}, "sites": [["Zr", "6f", 0.2426, 0, 0.5], ["Zn", "1a", 0, 0, 0], ["Bi", "1b", 0.5, 0.5, 0.5]], "relaxed_in": "r²SCAN", "starting_structure": "a calculated one from the Alexandria database"}, "ground_state": {"method": "r²SCAN", "program": "our DFT code", "energy_above_hull_meV_per_atom": 92, "magnetic_order": "ferromagnetic", "kind_of_order_is_decided_in_this_method": false}, "notes_on_the_results": {"notes": ["The remaining notes are on the crystal's structure and ground state.", "The magnetic order is undecided, since a rougher run with opposed spins, which are slight within the atomic spheres, ended near or below parallel spins and wasn't followed up. DFT often gives a metal weak moments that the real one lacks, so this one's may not be real."]}, "run_times": {"this_property": ["Our DFT code, r²SCAN single point with Bader charges (8 atoms, 500 k-points, spin-polarised): 39 s on 4 vCPUs (AMD EPYC)."]}}